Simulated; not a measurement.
{"formula": "K3Ag3As2", "space_group": "R-3m", "property": "point defect", "of": {"defect": "Gd on Ag's site"}, "method": {"name": "DD-RSH-CAM supercell at one k-point, with the atoms held where r²SCAN+rVV10 left them after a search in PBEsol, and corrected for its size, with the 4f electrons of Gd held in the core, as many as Gd³⁺ has", "program": "VASP 6.6.1, with our DFT code for the band gap and the permittivities, our DFT code for the step to the valence-band top, our DFT code for the search for higher spins, and pydefect 0.10.1 for the correction", "known_error": "This sort of defect wasn't checked systematically, but donors' levels deeper than 0.1 eV were 0.4 eV from measured ones on average, and anion vacancies' 0.2 eV; any level at which the 4f shell of Gd gains or loses an electron is missing, and so is any charge that needs one. Any check of this hybrid's levels against measurement, here or in the notes, used r²SCAN's step from the supercell's highest filled level to the valence-band top. None was repeated with the hybrid's own step, which is used here. That step is calculated in our DFT code, and is taken to be the same in VASP."}, "notes": ["Charges from +2 to −2 were calculated, in a supercell of 48 atoms whose images lie 11.5 Å apart. There, at one mean-value k-point, away from Γ, VASP relaxed 20 defect structures with PBEsol, and then, with r²SCAN+rVV10, the best at each charge that the defect held. A relaxation stops, often at its first step in the second functional, once it is predicted to gain under 4 meV more in the first or 8 meV in the second, and that gain is counted. One that runs out of steps may have up to 50 meV left. The size correction (after Kumagai and Oba) uses a static permittivity of 11.6 to 11.9 by axis.", "The 4f electrons of Gd are held in the core, so any band edge, level or trapping that they would bring is left out.", "Only the nearest neighbours are listed, so longer bonds may be left out.", "The remaining notes are on the crystal's structure and ground state.", "The gap in r²SCAN+rVV10 is typically 20 to 30% too narrow, by our tests."], "values": {"host_band_gap_eV": 2.05, "stable_charges": [2, 1, 0], "transition_levels": [{"charges": "+2/+1", "above_valence_band_eV": 0.47, "below_conduction_band_eV": 1.58}, {"charges": "+1/0", "above_valence_band_eV": 1.26, "below_conduction_band_eV": 0.78}]}, "structure": {"cell": {"a": 5.909, "c": 21.313}, "sites": [["K", "3a", 0, 0, 0], ["K", "6c", 0, 0, 0.4089], ["Ag", "9d", 0.5, 0, 0.5], ["As", "6c", 0, 0, 0.2557]], "relaxed_in": "r²SCAN+rVV10", "starting_structure": "a measured one from the Crystallography Open Database"}, "ground_state": {"method": "r²SCAN+rVV10", "program": "our DFT code", "energy_above_hull_meV_per_atom": 0, "magnetic_order": "none"}, "notes_on_the_results": {"notes": ["VASP then ran DD-RSH-CAM on four of the defect's structures and on the perfect cell, with the atoms held. Those are the states that were stable in r²SCAN or might become so, and the hybrid hasn't tested any other charge. The valence-band top is the perfect cell's highest level, moved by DD-RSH-CAM's own step from its k-point to the true top, and the gap of 2.0 eV is DD-RSH-CAM's by our DFT code. The step from the perfect cell's highest filled level to the valence-band top is 0.15 eV, by two DD-RSH-CAM runs in our DFT code on r²SCAN+rVV10's structures: the perfect supercell at its one k-point, and the crystal's own cell on a k-mesh. Having only one k-point shifts that level, usually downwards through the exact exchange, and counting the step from it cancels that error. DD-RSH-CAM's share of exact exchange falls from 100% at short range to 13% at long range, which is the inverse of the crystal's electronic permittivity, and is half way between at 0.4 Å.", "As the Fermi level rises through the gap, the defect's charge goes from +2 to +1, then 0. (+2/+1) lies 0.47 eV above the valence-band top and 1.58 eV below the conduction-band bottom. (+1/0) lies 1.26 eV above the valence-band top and 0.78 eV below the conduction-band bottom. No negative state was found to be stable in the gap (though the crossing (0/−1) lies only 0.08 eV inside the conduction band).", "Counting from the valence-band top, the study from r²SCAN+rVV10's energies, in HSE06's gap of 1.6 eV, has (+2/+1) at 0.32 eV; (+1/0) at 1.14 eV. That puts (+2/+1) 1.31 eV and (+1/0) 0.50 eV below HSE06's conduction-band bottom. That study's figures are by VASP, with Gd's 4f electrons in the core.", "At a charge of +2, it has 2 As at 2.76 Å and 4 Ag at 2.94 to 2.98 Å, where Ag had 2 As at 2.55 Å and 4 Ag at 2.95 Å. At a charge of +1, with one unpaired electron and 64% of the atoms' spin on one Gd, it has 2 As at 2.79 Å and 4 Ag at 2.97 Å, where Ag had 2 As at 2.55 Å and 4 Ag at 2.95 Å. At a charge of 0, it has 2 As at 2.77 Å and 4 Ag at 2.98 Å, where Ag had 2 As at 2.55 Å and 4 Ag at 2.95 Å.", "Where a closed shell's last filled and first empty orbitals lay close in energy and were at least partly localised, our DFT code relaxed it in r²SCAN+rVV10 both without spin and as a triplet. For the charge of 0, where they lay 0.63 eV apart, the triplet lies 0.13 eV higher than the closed shell. So the spin at 0 is unsure in r²SCAN+rVV10. Our DFT code then ran DD-RSH-CAM on both spins, each held at its own structure in r²SCAN+rVV10. In DD-RSH-CAM the triplet at 0 is 0.22 eV higher than the closed shell. No state with opposed spins and no net moment was sought."]}, "run_times": {"this_property": ["Our DFT code, r²SCAN DFPT permittivity and Born charges with their ground state (8 atoms, 128 k-points, further k-points of its own for the field's response): 22 s on 16 vCPUs (AMD EPYC).", "Our DFT code, RPA@r²SCAN dielectric matrix at one q-point with its ground state (8 atoms, 4 k-points, 896 empty bands, 150 eV screening cutoff): 22 s on 16 vCPUs (Intel Xeon).", "Our DFT code, DD-RSH-CAM single point (8 atoms, 108 k-points): 79 s on 16 vCPUs (Intel Xeon).", "Our DFT code, DD-RSH-CAM's screened stand-in single point with band energies (8 atoms, 108 k-points, bands at 2 k-points): 73 s on 16 vCPUs (AMD EPYC).", "Our DFT code, r²SCAN single point, 2 runs (8 atoms): 6 s (50 k-points) and 6 s (196 k-points) on 4 vCPUs (AMD EPYC).", "Our DFT code, r²SCAN single point with band energies, 2 runs (8 atoms, 50 k-points): 4 s (bands at 12 k-points) and 7 s (bands at 48 k-points) on 4 vCPUs (AMD EPYC).", "Our DFT code, HSE06 single point with band energies (8 atoms, 108 k-points, bands at 2 k-points): 78 s on 16 vCPUs (AMD EPYC).", "Our DFT code, r²SCAN single point with band energies (8 atoms, 108 k-points, bands at 4 k-points): 8 s on 4 vCPUs (AMD EPYC).", "Our DFT code, r²SCAN DFPT Γ-point phonons, permittivity and Born charges with their ground state (8 atoms, 128 k-points, further k-points of its own for the field's response): 62 s on 16 vCPUs (AMD EPYC).", "pydefect, finite-size charge corrections, 22 runs: 2 to 4 s each on 4 vCPUs, summing to 54 s.", "Our DFT code, r²SCAN+rVV10 relaxation of a supercell's atoms, to compare its spins, 2 runs (48 atoms, 1 k-point): 31 s (1 step) and 2.9 min (spin-polarised, 3 steps) on 4 vCPUs (Intel Xeon).", "Our DFT code, DD-RSH-CAM single point of a supercell, to compare its spins, 2 runs (48 atoms, 1 k-point): 8.9 min and 30 min (spin-polarised) on 4 vCPUs (Intel Xeon).", "Our DFT code, DD-RSH-CAM single point of the perfect supercell for the step to the valence-band top (48 atoms, 1 k-point): 32 s on 16 vCPUs (Intel Xeon).", "Our DFT code, DD-RSH-CAM single point with band edges for the step to the valence-band top (8 atoms, 100 k-points): 27 s on 16 vCPUs (Intel Xeon).", "Its runs, timed or not, include those on the perfect crystal, and the semilocal search for the defect's structures."]}}